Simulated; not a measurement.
{"formula": "C26H22Bi2Br6S4", "space_group": "P-1", "property": "surface energy and band edges", "of": {"face": "(0 1 -1)", "termination": "H, with H at 0.09 Å and Br at 0.31 Å beneath it as cut"}, "method": {"name": "r²SCAN+rVV10 on a slab, with HSE06 for the band edges that are marked so", "program": "dft", "known_error": "In our tests on ten faces, ionisation energies were on average 0.4 eV off in HSE06 and 0.8 in r²SCAN, and up to 1.1 and 1.7 too low (MgO), and seven faces' affinities 0.3 and 0.4 eV off on average, and up to 0.9 and 1.2; the surface energy is untested."}, "notes": ["Layers, chains or molecules can stay where the learned potential left them, with forces under the limit, so the outer atoms' moves are unsure.", "The cut breaks no bond between nearest neighbours.", "The slab is bare and stoichiometric. A learned potential (PET-OMat) chose its cut and starting positions, from which r²SCAN+rVV10 relaxed it, with its middle held. A reconstruction may have been missed.", "The remaining notes are on the crystal's structure and ground state.", "Without spin–orbit coupling, the gap in r²SCAN+rVV10 of a compound of Pb, Bi or Po can be far wider than the real one, as it is in PbTe and Bi₂Te₃.", "With spin–orbit coupling a gap in r²SCAN+rVV10 is usually too narrow, so it needn't be nearer the real one than the gap without."], "values": {"surface_energy_J_per_m2": 0.11, "cleavage_energy_meV_per_A2": 13.3, "ionisation_energy_eV": 5.26, "electron_affinity_eV": 3.08, "ionisation_energy_hse06_eV": 5.55, "electron_affinity_hse06_eV": 2.81, "gap_at_face_eV": 2.18, "tensile_surface_stress_averaged_over_directions_N_per_m": -0.2, "outer_atoms_move_out_from_slab_middle_A": {"H": 0.15}}, "structure": {"cell": {"a": 6.835, "b": 9.502, "c": 13.503, "alpha": 78.51, "beta": 89.01, "gamma": 71.33}, "sites": [["C", "2i", 0.0641, 0.4582, 0.1022], ["C", "2i", 0.1005, 0.0164, 0.1581], ["C", "2i", 0.0886, 0.5894, 0.9316], ["C", "2i", 0.1082, 0.1956, 0.7976], ["C", "2i", 0.1545, 0.5495, 0.0344], ["C", "2i", 0.1714, 0.308, 0.7339], ["C", "2i", 0.2054, 0.5241, 0.3726], ["C", "2i", 0.1936, 0.1393, 0.896], ["C", "2i", 0.3051, 0.6032, 0.0692], ["C", "2i", 0.3255, 0.3556, 0.7672], ["C", "2i", 0.3441, 0.1895, 0.9302], ["C", "2i", 0.4151, 0.2965, 0.8659], ["C", "2i", 0.4324, 0.6514, 0.0994], ["Bi", "2i", 0.2332, 1.0066, 0.5958], ["H", "2i", 0.0489, 0.902, 0.8715], ["H", "2i", 0.1137, 0.4266, 0.1816], ["H", "2i", 0.1626, 0.6553, 0.8783], ["H", "2i", 0.1883, 0.9641, 0.0993], ["H", "2i", 0.144, 0.0547, 0.946], ["H", "2i", 0.1904, 0.0718, 0.1929], ["H", "2i", 0.23, 0.4028, 0.3857], ["H", "2i", 0.2449, 0.5648, 0.2963], ["H", "2i", 0.2991, 0.548, 0.4274], ["H", "2i", 0.3727, 0.4422, 0.7175], ["H", "2i", 0.4078, 0.1469, 1.0075], ["S", "2i", 0.0709, 0.8691, 0.2566], ["S", "2i", 0.0653, 0.3785, 0.6083], ["Br", "2i", 0.0054, 0.8073, 0.6082], ["Br", "2i", 0.4569, 0.8295, 0.4587], ["Br", "2i", 0.4633, 0.8251, 0.7614]], "relaxed_in": "r²SCAN+rVV10", "starting_structure": "a measured one from the Crystallography Open Database", "slab": {"atoms": 180, "thickness_A": 20.2, "surface_cell": {"a": 6.83, "b": 17.99, "gamma": 100.5}}}, "ground_state": {"method": "r²SCAN+rVV10", "program": "dft", "energy_above_hull_meV_per_atom": 176, "magnetic_order": "none"}, "notes_on_the_results": {"notes": ["The values leave out spin–orbit coupling, which takes the crystal's gap from 2.18 to 1.62 eV, and can move both band edges."]}, "run_times": {"this_property": ["The learned potential PET-OMat, first guess at the structure, which DFT may not use (60 atoms): 21 s on 4 vCPUs (Intel Xeon).", "The learned potential PET-OMat, screening and relaxations of candidate slabs, 4 runs: from 5.5 min (at most 128 atoms, 1 face) to 33 min (at most 128 atoms, 11 faces) on 16 vCPUs, summing to 64 min.", "r²SCAN+rVV10 relaxation in a fixed cell, 8 runs (cell with vacuum): from 67 s (180 atoms, 3 k-points, 7 steps) to 7.0 min (180 atoms, 6 k-points, 19 steps) on 16 vCPUs (Intel Xeon), summing to 36 min.", "r²SCAN+rVV10 single point, 16 runs: from 10 s (60 atoms, 18 k-points) to 2.8 min (300 atoms, 4 k-points, cell with vacuum) on 16 vCPUs, summing to 17 min.", "r²SCAN+rVV10 single point with band energies, 6 runs: from 8 s (60 atoms, 12 k-points, bands at 1 k-point) to 6.5 min (300 atoms, 4 k-points, bands at 10 k-points, cell with vacuum) on 16 vCPUs (Intel Xeon), summing to 19 min.", "HSE06 single point with band energies (60 atoms, 12 k-points, bands at 6 k-points): 52 s on 32 vCPUs (AMD EPYC).", "HSE06 single point, 4 runs (cell with vacuum): from 57 s (120 atoms, 2 k-points) to 3.1 min (180 atoms, 1 k-point) on 16 vCPUs (Intel Xeon), summing to 8.4 min.", "Together these used 39 vCPU-hours.", "These runs were for 4 cuts of its faces together."]}}